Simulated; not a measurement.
{"formula": "Zr4SnSiC2", "space_group": "P-6m2", "property": "optical response and colour of a metal", "method": {"name": "r²SCAN", "program": "dft", "known_error": "In our tests on 21 metals, its reflectance near 633 nm missed the measured one by 4 percentage points in the median, but by 19 to 28 in copper, TiN and AuAl₂, and in an earlier test by 38 in VN."}, "notes": ["The spectrum is that of independent particles, without local fields or spin–orbit coupling. The free electrons' damping isn't calculated, but taken as 0.1 eV. The transitions between bands are smeared by 0.1 eV, and their lifetimes, which would smooth peaks and dips, are left out.", "A reflectance is a flat surface's at normal incidence, and the colour is that of its mirror reflection in daylight. They and ε are means over polarisations. The film is free-standing and has that mean ε, and the sunlight is AM1.5G. The sphere is far smaller than the wavelength, and a value for a range is a mean over photon energy.", "The lowest plasmon is taken as the first energy at which ε₁ rises through zero with an ε₂ under 2, or under 5 if that zero is sharp. The strongest peak of energy loss can lie far higher. Over 8 eV ε₁ often grazes zero, so the plasmon can be many eV wide, and another zero could have counted. Its energy hasn't been tested against measurement."], "values": {"unscreened_plasma_energy_of_free_electrons_eV": 4.0, "least_unscreened_plasma_energy_over_polarisations_eV": 2.26, "polarisation_of_plasmon_and_onset": "across c", "lowest_plasmon_eV": 18.18, "interband_onset_eV": null, "reflectance_percent": {"450 nm": 49, "550 nm": 48, "633 nm": 49, "650 nm": 50}, "permittivity_at_633_nm": {"ε1": 2.3, "ε2": 17}, "interband_ε2": {"0.5 eV": 57, "0.75 eV": 26, "1 eV": 23, "1.25 eV": 22, "1.5 eV": 21, "2 eV": 17, "3 eV": 14, "5 eV": 9.4}, "colour_CIELAB": {"L*": 75, "a*": 1, "b*": -1, "C*": 1}, "sunlight_absorbed_by_an_opaque_piece_percent": 46, "daylight_through_a_10_nm_film_percent": 27, "width_of_hyperbolic_range_eV": 0.0, "absorption_of_a_small_sphere_in_water_um2_per_um3": {"400 to 700 nm": 14, "700 to 1350 nm": 6.5}, "mean_interband_ε2_from_800_to_2500_nm": 26}, "structure": {"cell": {"a": 3.352, "c": 14.093}, "sites": [["Zr", "2g", 0, 0, 0.3524], ["Zr", "2h", "1/3", "2/3", 0.1723], ["Sn", "1a", 0, 0, 0], ["Si", "1d", "1/3", "2/3", 0.5], ["C", "2i", "2/3", "1/3", 0.2611]], "relaxed_in": "r²SCAN", "starting_structure": "a calculated one from the Open Quantum Materials Database"}, "ground_state": {"method": "r²SCAN", "program": "dft", "energy_above_hull_meV_per_atom": 101, "magnetic_order": "none"}, "notes_on_the_results": {"notes": ["The free electrons' plasma energy is 4.00 eV (4.6 across c and 2.3 along c). The plasmon is given for light polarised across c, where the crystal conducts best. That polarisation's ε₁ first rises through zero at 1.16 eV, but with an ε₂ of 27 that is too damped to count as a plasmon. The lowest zero that is sharp, or has little loss, is the plasmon at 18.18 eV.", "For light polarised across c, the ε₂ of the transitions between bands is already over 1 at 0.3 eV, the lowest energy that is looked at, so no onset is given. A clear window, in which it stays under 1 just above the plasmon, is looked for only where the plasmon lies under 5 eV.", "At 633 nm, by axis, ε is −0.31 + 20i across c and 7.6 + 12i along c. Depending on the polarisation, it reflects 54% across c and 39% along c, a contrast of 15 points.", "The absorption of a small sphere of it in water has no strong, clear peak between 0.5 and 5 eV, but rises to 52 μm² per μm³ by 5 eV. The sphere's plasmon needs ε₁ near −3.5 and a small ε₂.", "From 3.63 eV to 6.07 eV, ε₁ is negative for one polarisation and positive for another, and that is the widest of several such stretches. But to count as hyperbolic it has to be larger in size than ε₂ in both, and no such range is 0.05 eV wide. Within that stretch it comes nearest at 4.12 eV, where ε is −2.3 + 11i across c and 2.9 + 14i along c."]}, "run_times": {"this_property": ["r²SCAN single point with independent-particle optics (8 atoms, 507 k-points, 99 bands, k·p interpolation between the k-points): 73 s on 4 vCPUs (Intel Xeon)."]}}